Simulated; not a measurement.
{"formula": "PtCu3Zn", "space_group": "C2/m", "property": "electric field gradients and quadrupole couplings", "method": {"name": "r²SCAN", "program": "dft", "known_error": "These runs use's own PAW data, which differ from the ground state's."}, "notes": ["The gradients are for atoms at rest. Vzz is the tensor's principal value of largest size. A coupling is the size of eQVzz/h, for the isotope's tabulated quadrupole moment Q (Stone, IAEA, INDC(NDS)-0833, 2021). A site's number counts its element's sites in the structure's order.", "Spin–orbit coupling is left out, which can move the gradients at and beside Pt. In our tests it moved some heavy elements' by next to nothing, and Bi's in Bi₂Se₃ by over half.", "We haven't compared a gradient at Pt with measurement, so the known error doesn't cover it."], "caution": "Some of these results are doubtful; see the notes after them.", "structure": {"cell": {"a": 8.198, "b": 3.723, "c": 8.318, "beta": 90.33}, "sites": [["Pt", "4i", 0.2462, 0, 0.2506], ["Cu", "4i", 0.0539, 0, 0.6415], ["Cu", "4i", 0.1465, 0, 0.9484], ["Cu", "4i", 0.353, 0, 0.5463], ["Zn", "4i", 0.451, 0, 0.8467]], "relaxed_in": "r²SCAN", "starting_structure": "a calculated one from the Alexandria database"}, "values": {"sites": {"Pt": {"Vzz_1e21_V_per_m2": -3.83, "asymmetry": 0.05, "Vzz_axis": "at 79° to its shortest bond (to Zn)"}, "Cu1": {"Vzz_1e21_V_per_m2": -1.99, "asymmetry": 0.85, "isotope": "63Cu", "quadrupole_coupling_size_MHz": 10.6, "highest_NQR_line_MHz": 5.9}, "Cu2": {"Vzz_1e21_V_per_m2": -2.29, "asymmetry": 0.81, "isotope": "63Cu", "quadrupole_coupling_size_MHz": 12.2, "highest_NQR_line_MHz": 6.74}, "Cu3": {"Vzz_1e21_V_per_m2": 1.45, "asymmetry": 0.16, "isotope": "63Cu", "quadrupole_coupling_size_MHz": 7.71, "highest_NQR_line_MHz": 3.87}, "Zn": {"Vzz_1e21_V_per_m2": 3.26, "asymmetry": 0.4, "isotope": "67Zn", "quadrupole_coupling_size_MHz": 9.63, "highest_NQR_line_MHz": 2.81}}}, "ground_state": {"method": "r²SCAN", "program": "dft", "energy_above_hull_meV_per_atom": 61, "magnetic_order": "none"}, "notes_on_the_results": {"notes": ["By Löwdin's projections in the DFT code, Pt's d orbitals hold 9.34 electrons, and dxy + dx²−y² − (dxz + dyz)/2 − dz² is 0.00, with z along the axis of Vzz. These counts move charge from anions to cations, so they compare only between sites with like neighbours, and to about 0.03 electron. A positive imbalance makes Vzz more positive, but uneven p orbitals, which aren't counted, often outweigh it.", "The gradient at Pt is what is left of large parts that cancel.", "At Cu1, Cu2, Cu3 and Zn, a coarser mesh of k-points may change the gradient by up to a quarter, or by 0.04 × 10²¹ V/m² where it is small.", "Where the asymmetry is near 1, Vzz's sign and axis say little."]}, "run_times": {"this_property": ["r²SCAN single point with electric field gradients (10 atoms, 3,000 k-points): 72 s on 16 vCPUs (Intel Xeon).", "r²SCAN single point with electric field gradients on a coarser k-mesh as a check (10 atoms, 1,536 k-points): 31 s on 16 vCPUs (Intel Xeon).", "r²SCAN single point (10 atoms, 648 k-points): 18 s on 16 vCPUs (AMD EPYC).", "Together these used 32 vCPU-minutes."]}}